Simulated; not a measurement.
{"series": "Loss of NH2 from Sc(NH2)Z2 as a radical, in the gas", "what_changes": "the ligand Z, which stays", "about": "These values are gathered from the members' own records, and the series may have further members that aren't given here. A pair of members is compared in the methods that have both. The methods disagree on it if two put it in opposite orders, each by more than any stated margin, and it's otherwise too close to tell if one is within that margin. Signs are counted likewise. A percentage is null where the mean size is within the margin. Agreement between methods doesn't show that they're right.", "quantities": [{"quantity": "the reaction's enthalpy at 298 K, in kJ/mol", "methods_and_checks": ["Single points, in Gaussian bases, on PBE0-D3(BJ) structures, with shared vibrational and spin–orbit terms. CCSD(T) is in a triple-zeta basis, with MP2's correction to quadruple zeta. A member may never have been made. The check that follows covers only the members that are marked as within it. On 30 measured transition metals' bond enthalpies (nearly all to F, Cl or methyl, and none of them to Zr or Hf), ωB97M-V is off by a mean of 18 kJ/mol (4.8%), and passes the marks that were set beforehand."], "members": [{"member": "ScCp2(NH2) (Z = Cp)", "ωB97M-V": 386.5, "PBE0-D3(BJ)": 376.1, "r²SCAN-D4": 380.9, "ωB97M(2)": 402.9, "CCSD(T)": 403.0}, {"member": "ScCl2(NH2) (Z = Cl)", "ωB97M-V": 419.2, "PBE0-D3(BJ)": 413.9, "r²SCAN-D4": 414.0, "ωB97M(2)": 426.1, "CCSD(T)": 431.2}, {"member": "Sc(NH2)3 (Z = NH2, amido)", "ωB97M-V": 429.4, "PBE0-D3(BJ)": 412.5, "r²SCAN-D4": 411.6, "ωB97M(2)": 423.0, "CCSD(T)": 432.7}], "agreement": {"margin": 4.0, "all methods": {"on_each_member's_sign": {"agree": 3, "disagree": 0}, "on_each_pair's_order": {"agree": 2, "disagree": 0, "too_close_to_tell": 1}}, "PBE0-D3(BJ) against ωB97M-V": {"on_each_member's_sign": {"agree": 3, "disagree": 0}, "on_each_pair's_order": {"agree": 2, "disagree": 0, "too_close_to_tell": 1}, "mean_difference": -10.9, "mean_absolute_difference_as_percent_of_the_mean_size": 2.6, "mean_absolute_difference_in_changes_between_members_as_percent_of_their_mean_size": 27.0}, "r²SCAN-D4 against ωB97M-V": {"on_each_member's_sign": {"agree": 3, "disagree": 0}, "on_each_pair's_order": {"agree": 2, "disagree": 0, "too_close_to_tell": 1}, "mean_difference": -9.53, "mean_absolute_difference_as_percent_of_the_mean_size": 2.3, "mean_absolute_difference_in_changes_between_members_as_percent_of_their_mean_size": 29.4}, "ωB97M(2) against ωB97M-V": {"on_each_member's_sign": {"agree": 3, "disagree": 0}, "on_each_pair's_order": {"agree": 2, "disagree": 0, "too_close_to_tell": 1}, "mean_difference": 5.63, "mean_absolute_difference_as_percent_of_the_mean_size": 2.4, "mean_absolute_difference_in_changes_between_members_as_percent_of_their_mean_size": 53.1}, "CCSD(T) against ωB97M-V": {"on_each_member's_sign": {"agree": 3, "disagree": 0}, "on_each_pair's_order": {"agree": 2, "disagree": 0, "too_close_to_tell": 1}, "mean_difference": 10.6, "mean_absolute_difference_as_percent_of_the_mean_size": 2.6, "mean_absolute_difference_in_changes_between_members_as_percent_of_their_mean_size": 30.8}}}, {"quantity": "the length of the bond that breaks, in Å", "methods_and_checks": ["Relaxed in PBE0-D3(BJ), in the DFT code. On 33 measured gas-phase bond lengths, PBE0-D3(BJ) is off by a mean of 0.009 Å (0.5%), and passes the marks that were set beforehand."], "members": [{"member": "ScCp2(NH2) (Z = Cp)", "PBE0-D3(BJ)": 2.002}, {"member": "ScCl2(NH2) (Z = Cl)", "PBE0-D3(BJ)": 1.941}, {"member": "Sc(NH2)3 (Z = NH2, amido)", "PBE0-D3(BJ)": 1.994}]}]}